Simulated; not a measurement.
{"material": "amorphous Be₀.₉Lu₀.₁O₀.₆₄N₀.₂₇ on GaN", "family": "amorphous insulators on GaN and silicon carbide", "design": {"channel": "GaN", "host": "Be", "guest": "Lu", "share": 0.1, "nitrogen": 0.3}, "what": "one cell of amorphous Be₀.₉Lu₀.₁O₀.₆₄N₀.₂₇", "formula": "Be72Lu8N22O51", "method": "Quenched from the melt with the learned potential PET-MAD, which also gave the vibrations, and relaxed with its cell in r²SCAN (our DFT code). The gap with vibrations is from one snapshot, so its difference from the gap at rest is noisy. A gap is at Γ. It passes over one filled level for every 20 anions, and up to as many empty ones that are spread over fewer than ten atoms. The optical permittivity is from r²SCAN in VASP.", "check_against_measurements": {"summary": "Barriers for holes were compared with 18 photoemission values from three groups, mostly of simple oxides on GaN. A change of insulator within one group's values was 0.63 eV off, against 1.03 eV for predicting no change, but among the metal oxides alone it was hardly better than predicting no change. Barriers for electrons failed the same check (1.6 eV off, no better than no change), and oxynitrides, the interface's own dipole and the other properties are unchecked.", "properties": {"barrier for holes": {"bar": "missed, with an error in a change of 0.63 eV, where 0.5 was allowed and predicting no change gives 1.03", "least_change_taken_as_resolved": "0.65 eV"}}, "failed": {"barrier for electrons": "an error in a change of 1.63 eV, against a bar of 0.50 and 1.60 for predicting no change"}}, "known_limit": "Against 12 measured cases on GaN and SiC, ten of this method's conduction edges were within about 0.8 eV, as often high as low. MgO's was about 3 eV too low, and that of an oxide of Al and Ti 1.5 eV too high. So a change in the barrier for electrons between insulators was no better than predicting none.", "caveats": ["By our own rule, a cell is partly crystallised if its cations' strongest Bragg peak is over half a perfect crystal's. Glassy ones have 0.15 to 0.4 of it, and some lie between.", "The hybrid's gaps of these glasses can miss those of real films by about 2 eV either way. Silica's is 9.9 eV against a measured 8.9 (Afanas'ev and Stesmans, 2000), and MgO's barriers on GaN are 2.3 eV for holes and 0.1 for electrons, against a measured 1.2 and 2.8 (Supardan and colleagues, 2019)."], "quench_ps": 14.4, "partly_crystallised": false, "density_g_cm3": 3.661, "optical_permittivity_zz": 3.308, "gap_ev": {"r2scan": 3.96, "hse06": 4.915, "dielectric_dependent_pbe0": 6.103, "dielectric_dependent_pbe0_with_vibrations": 5.884}, "cations": {"Be": {"anions_around": 3.264, "median_bond_angstrom": 1.613}, "Lu": {"anions_around": 7.5, "median_bond_angstrom": 2.351}}, "largest_force_left_ev_angstrom": 0.055, "structure_from_learned_potential": {"lattice_angstrom": [[11.308, 0.0, 0.0], [0.0, 11.308, 0.0], [0.0, 0.0, 11.308]], "sites_fractional": [["Be", 0.7072, 0.5608, 0.8031], ["Be", 0.579, 0.9306, 0.9233], ["Be", 0.3625, 0.7287, 0.9151], ["Be", 0.7498, 0.1952, 0.1166], ["N", 0.8126, 0.7585, 0.0396], ["O", 0.4002, 0.7901, 0.4221], ["O", 0.3694, 0.826, 0.0273], ["Be", 0.0272, 0.2104, 0.5662], ["Be", 0.4526, 0.1272, 0.1623], ["O", 0.5859, 0.8106, 0.0111], ["Be", 0.0154, 0.9001, 0.8801], ["Be", 0.9432, 0.0075, 0.0785], ["O", 0.2159, 0.3649, 0.6686], ["Be", 0.6878, 0.4325, 0.998], ["O", 0.2567, 0.0295, 0.0332], ["Be", 0.6617, 0.7912, 0.7082], ["O", 0.6215, 0.3449, 0.6613], ["Be", 0.2806, 0.5741, 0.0624], ["O", 0.0576, 0.729, 0.4271], ["Be", 0.8559, 0.8994, 0.5428], ["Lu", 0.7391, 0.6691, 0.4952], ["N", 0.3701, 0.5547, 0.5837], ["O", 0.834, 0.0425, 0.5832], ["Be", 0.6847, 0.5323, 0.2217], ["Be", 0.234, 0.3486, 0.8297], ["O", 0.0336, 0.689, 0.0595], ["Be", 0.8441, 0.9034, 0.2508], ["Be", 0.2901, 0.269, 0.5944], ["O", 0.4628, 0.965, 0.5477], ["N", 0.6427, 0.4209, 0.2974], ["Be", 0.9792, 0.0391, 0.5949], ["Be", 0.8532, 0.2621, 0.9895], ["N", 0.9567, 0.2723, 0.8952], ["Be", 0.2036, 0.2054, 0.3411], ["Be", 0.7889, 0.0678, 0.9427], ["O", 0.6242, 0.7988, 0.3928], ["O", 0.0132, 0.0131, 0.954], ["Be", 0.2384, 0.8756, 0.7987], ["O", 0.2193, 0.5865, 0.7338], ["O", 0.6099, 0.529, 0.5196], ["Be", 0.6216, 0.0088, 0.1435], ["O", 0.4587, 0.1703, 0.3069], ["Be", 0.594, 0.7084, 0.9211], ["Be", 0.3855, 0.9715, 0.0336], ["O", 0.9896, 0.6841, 0.6734], ["Be", 0.0748, 0.6065, 0.1655], ["Be", 0.9253, 0.421, 0.4559], ["Be", 0.7691, 0.6497, 0.1141], ["Be", 0.9141, 0.7987, 0.6968], ["Be", 0.7636, 0.3608, 0.3127], ["Be", 0.791, 0.044, 0.4508], ["Be", 0.9386, 0.7827, 0.0951], ["Be", 0.0644, 0.757, 0.5714], ["Be", 0.1721, 0.0973, 0.4847], ["Lu", 0.3536, 0.9769, 0.3423], ["N", 0.2717, 0.2001, 0.4697], ["Be", 0.0947, 0.2956, 0.1657], ["O", 0.7391, 0.656, 0.2558], ["Lu", 0.0946, 0.6309, 0.852], ["Be", 0.4819, 0.8273, 0.5345], ["N", 0.1271, 0.2079, 0.058], ["O", 0.7062, 0.6977, 0.8354], ["Be", 0.4861, 0.5058, 0.8707], ["Be", 0.0638, 0.3366, 0.9947], ["Be", 0.678, 0.4618, 0.6246], ["Be", 0.1962, 0.1037, 0.1326], ["O", 0.1328, 0.8313, 0.8706], ["O", 0.7838, 0.8078, 0.6273], ["O", 0.8112, 0.1022, 0.8103], ["N", 0.0351, 0.1373, 0.6902], ["N", 0.4709, 0.3478, 0.4628], ["Be", 0.7503, 0.0771, 0.6907], ["O", 0.1268, 0.4177, 0.8966], ["Be", 0.424, 0.2855, 0.7933], ["Lu", 0.4577, 0.0416, 0.7342], ["Be", 0.0034, 0.154, 0.9882], ["Be", 0.5009, 0.7645, 0.3414], ["O", 0.408, 0.2346, 0.6636], ["O", 0.3543, 0.8089, 0.7928], ["O", 0.347, 0.5107, 0.3472], ["O", 0.5783, 0.8802, 0.7899], ["Be", 0.5011, 0.607, 0.5854], ["Be", 0.0853, 0.4031, 0.633], ["O", 0.5375, 0.2231, 0.8422], ["Be", 0.3026, 0.5194, 0.2221], ["N", 0.4737, 0.9827, 0.1612], ["Be", 0.9632, 0.4331, 0.2373], ["Be", 0.9162, 0.5597, 0.6393], ["O", 0.9913, 0.5646, 0.2664], ["N", 0.363, 0.4642, 0.105], ["N", 0.8412, 0.9146, 0.3948], ["Be", 0.0062, 0.2553, 0.3768], ["O", 0.9923, 0.8907, 0.5929], ["O", 0.7374, 0.3111, 0.0402], ["Be", 0.8145, 0.7605, 0.9008], ["O", 0.1172, 0.2962, 0.2974], ["N", 0.546, 0.7346, 0.6275], ["O", 0.02, 0.3424, 0.5284], ["Be", 0.9774, 0.6183, 0.3919], ["O", 0.6552, 0.1382, 0.1924], ["N", 0.215, 0.6249, 0.1869], ["N", 0.8937, 0.3439, 0.335], ["Lu", 0.4721, 0.3584, 0.2217], ["O", 0.7707, 0.5421, 0.6827], ["O", 0.2365, 0.1937, 0.8359], ["O", 0.4689, 0.0268, 0.9274], ["O", 0.2534, 0.6524, 0.9575], ["Be", 0.6524, 0.7631, 0.252], ["O", 0.2092, 0.7704, 0.5922], ["O", 0.2201, 0.8564, 0.2708], ["Be", 0.3829, 0.3634, 0.0063], ["N", 0.4387, 0.2363, 0.0676], ["Be", 0.0117, 0.3818, 0.8251], ["N", 0.6288, 0.459, 0.8693], ["Be", 0.4801, 0.7747, 0.7529], ["Be", 0.3827, 0.4686, 0.4702], ["Be", 0.5828, 0.0349, 0.5348], ["O", 0.4793, 0.6489, 0.8777], ["N", 0.9656, 0.9039, 0.1752], ["O", 0.7061, 0.5337, 0.0868], ["O", 0.2085, 0.9676, 0.4785], ["O", 0.5177, 0.7393, 0.2138], ["Be", 0.6919, 0.9204, 0.3655], ["O", 0.7063, 0.8959, 0.205], ["O", 0.6886, 0.9897, 0.9968], ["Be", 0.482, 0.8286, 0.1126], ["O", 0.9957, 0.4637, 0.7188], ["Lu", 0.0493, 0.9275, 0.3596], ["N", 0.0308, 0.1201, 0.4525], ["Be", 0.3029, 0.4845, 0.6993], ["O", 0.6213, 0.0827, 0.6547], ["O", 0.2227, 0.0947, 0.2629], ["O", 0.9065, 0.8313, 0.8311], ["Be", 0.2213, 0.1474, 0.9642], ["Be", 0.4929, 0.1651, 0.9584], ["N", 0.653, 0.0525, 0.4152], ["N", 0.865, 0.1304, 0.0577], ["N", 0.3742, 0.4036, 0.8517], ["Be", 0.7123, 0.8571, 0.0584], ["Be", 0.4009, 0.2319, 0.4214], ["N", 0.8967, 0.5546, 0.4901], ["Be", 0.582, 0.4294, 0.4256], ["Be", 0.5965, 0.1272, 0.3147], ["Be", 0.5106, 0.3029, 0.5932], ["O", 0.0164, 0.3961, 0.1153], ["Be", 0.6145, 0.3346, 0.8005], ["Be", 0.164, 0.1086, 0.7474], ["Lu", 0.1898, 0.8049, 0.0853], ["Be", 0.2239, 0.9076, 0.5962], ["Be", 0.9363, 0.1685, 0.7934], ["Be", 0.2773, 0.6577, 0.638], ["Lu", 0.2418, 0.6929, 0.3694], ["O", 0.2384, 0.9883, 0.7136]]}, "structure_after_r2scan": {"lattice_angstrom": [[11.522, 0.055, -0.023], [0.055, 11.043, 0.108], [-0.023, 0.108, 11.31]], "sites_fractional": [["Be", 0.707, 0.5608, 0.7999], ["Be", 0.5772, 0.9299, 0.9256], ["Be", 0.3642, 0.731, 0.9178], ["Be", 0.7478, 0.1956, 0.1161], ["N", 0.8155, 0.7631, 0.0397], ["O", 0.4023, 0.7848, 0.4231], ["O", 0.3722, 0.8209, 0.0318], ["Be", 0.028, 0.2125, 0.5661], ["Be", 0.4474, 0.1256, 0.1635], ["O", 0.5886, 0.8071, 0.0159], ["Be", 0.0168, 0.9004, 0.8771], ["Be", 0.9395, 0.004, 0.0808], ["O", 0.2159, 0.3611, 0.6701], ["Be", 0.6836, 0.4366, 0.9955], ["O", 0.2543, 0.0234, 0.0365], ["Be", 0.6614, 0.7923, 0.7115], ["O", 0.6249, 0.3393, 0.661], ["Be", 0.278, 0.5743, 0.0629], ["O", 0.0611, 0.7269, 0.4294], ["Be", 0.854, 0.9017, 0.5451], ["Lu", 0.7406, 0.6715, 0.4989], ["N", 0.3739, 0.552, 0.5885], ["O", 0.8323, 0.0477, 0.5822], ["Be", 0.6805, 0.5356, 0.2193], ["Be", 0.2308, 0.3427, 0.827], ["O", 0.0361, 0.6919, 0.0543], ["Be", 0.842, 0.9012, 0.2541], ["Be", 0.2926, 0.27, 0.5949], ["O", 0.4623, 0.9665, 0.5423], ["N", 0.6446, 0.4204, 0.2973], ["Be", 0.9768, 0.0416, 0.5923], ["Be", 0.8518, 0.2636, 0.9888], ["N", 0.955, 0.2726, 0.8969], ["Be", 0.2125, 0.2174, 0.3376], ["Be", 0.7848, 0.0695, 0.9423], ["O", 0.6228, 0.7975, 0.3935], ["O", 0.011, 0.0089, 0.9583], ["Be", 0.24, 0.8776, 0.7927], ["O", 0.2188, 0.5842, 0.7333], ["O", 0.6112, 0.529, 0.5185], ["Be", 0.618, 0.0103, 0.1447], ["O", 0.4595, 0.1694, 0.3075], ["Be", 0.5983, 0.7038, 0.9266], ["Be", 0.3853, 0.9685, 0.0354], ["O", 0.9906, 0.6819, 0.6736], ["Be", 0.0753, 0.607, 0.1631], ["Be", 0.928, 0.4226, 0.4541], ["Be", 0.7683, 0.6528, 0.1136], ["Be", 0.9144, 0.7972, 0.6969], ["Be", 0.7674, 0.3663, 0.3162], ["Be", 0.7868, 0.0462, 0.4515], ["Be", 0.94, 0.7825, 0.0962], ["Be", 0.0651, 0.7552, 0.5732], ["Be", 0.1726, 0.1012, 0.4797], ["Lu", 0.3554, 0.9777, 0.3454], ["N", 0.2739, 0.2044, 0.4686], ["Be", 0.0922, 0.2963, 0.1647], ["O", 0.7415, 0.6563, 0.2539], ["Lu", 0.0971, 0.632, 0.8527], ["Be", 0.4816, 0.8254, 0.5356], ["N", 0.1225, 0.2053, 0.0588], ["O", 0.709, 0.6967, 0.8394], ["Be", 0.4859, 0.5064, 0.8664], ["Be", 0.0617, 0.3361, 0.9936], ["Be", 0.6792, 0.459, 0.6235], ["Be", 0.1997, 0.1055, 0.134], ["O", 0.1347, 0.8359, 0.8625], ["O", 0.7841, 0.8093, 0.6318], ["O", 0.8077, 0.1056, 0.8094], ["N", 0.0302, 0.1381, 0.6916], ["N", 0.476, 0.3456, 0.4631], ["Be", 0.7476, 0.0793, 0.689], ["O", 0.126, 0.4151, 0.8945], ["Be", 0.4275, 0.2868, 0.7909], ["Lu", 0.4559, 0.0334, 0.7329], ["Be", 0.9995, 0.152, 0.99], ["Be", 0.502, 0.7574, 0.344], ["O", 0.4094, 0.2339, 0.6641], ["O", 0.3587, 0.8173, 0.794], ["O", 0.3476, 0.5108, 0.3492], ["O", 0.5798, 0.8794, 0.7941], ["Be", 0.5027, 0.6057, 0.5872], ["Be", 0.0893, 0.4033, 0.6314], ["O", 0.537, 0.2218, 0.8433], ["Be", 0.3031, 0.5185, 0.2234], ["N", 0.4739, 0.9794, 0.1628], ["Be", 0.964, 0.4354, 0.2358], ["Be", 0.9181, 0.558, 0.6379], ["O", 0.9912, 0.5692, 0.2646], ["N", 0.3613, 0.4638, 0.1057], ["N", 0.8371, 0.9123, 0.3977], ["Be", 0.009, 0.2556, 0.3768], ["O", 0.9897, 0.8911, 0.5905], ["O", 0.7385, 0.3151, 0.0384], ["Be", 0.8167, 0.7615, 0.9008], ["O", 0.1153, 0.2997, 0.296], ["N", 0.5477, 0.7339, 0.6317], ["O", 0.0272, 0.3466, 0.5237], ["Be", 0.9774, 0.6213, 0.3904], ["O", 0.6519, 0.1415, 0.1912], ["N", 0.2127, 0.624, 0.1865], ["N", 0.8958, 0.3439, 0.3346], ["Lu", 0.4762, 0.3579, 0.2198], ["O", 0.7703, 0.5409, 0.6809], ["O", 0.2284, 0.1896, 0.8376], ["O", 0.4644, 0.0234, 0.9282], ["O", 0.2551, 0.6535, 0.9553], ["Be", 0.6516, 0.7621, 0.2538], ["O", 0.2081, 0.7704, 0.5935], ["O", 0.2193, 0.8604, 0.2697], ["Be", 0.3814, 0.3638, 0.0056], ["N", 0.4376, 0.2352, 0.0663], ["Be", 0.0132, 0.3793, 0.8227], ["N", 0.6258, 0.4592, 0.8652], ["Be", 0.4822, 0.7677, 0.7602], ["Be", 0.3873, 0.468, 0.4728], ["Be", 0.5818, 0.0356, 0.534], ["O", 0.482, 0.6534, 0.8761], ["N", 0.9633, 0.901, 0.1815], ["O", 0.6954, 0.5418, 0.0823], ["O", 0.2085, 0.9684, 0.4736], ["O", 0.5206, 0.7298, 0.2176], ["Be", 0.6911, 0.9204, 0.3666], ["O", 0.7052, 0.8968, 0.2065], ["O", 0.6832, 0.9941, 0.996], ["Be", 0.4845, 0.8233, 0.1156], ["O", 0.9962, 0.4586, 0.7141], ["Lu", 0.0452, 0.925, 0.3638], ["N", 0.0314, 0.1197, 0.4548], ["Be", 0.3085, 0.4817, 0.71], ["O", 0.6195, 0.0789, 0.6546], ["O", 0.2384, 0.1081, 0.2596], ["O", 0.9103, 0.829, 0.8305], ["Be", 0.211, 0.1402, 0.9634], ["Be", 0.4903, 0.1621, 0.9582], ["N", 0.6527, 0.0544, 0.4158], ["N", 0.8613, 0.1283, 0.0583], ["N", 0.3718, 0.4054, 0.8469], ["Be", 0.7121, 0.8592, 0.0599], ["Be", 0.4031, 0.2317, 0.4219], ["N", 0.8969, 0.5577, 0.4892], ["Be", 0.5839, 0.4285, 0.4252], ["Be", 0.5959, 0.1301, 0.3139], ["Be", 0.5144, 0.298, 0.5941], ["O", 0.0147, 0.4, 0.1122], ["Be", 0.6162, 0.3302, 0.7999], ["Be", 0.1595, 0.1091, 0.7451], ["Lu", 0.191, 0.8101, 0.0841], ["Be", 0.2234, 0.9095, 0.5927], ["Be", 0.9326, 0.1696, 0.7934], ["Be", 0.2766, 0.6543, 0.6365], ["Lu", 0.2419, 0.6926, 0.3683], ["O", 0.2376, 0.9927, 0.706]]}, "run_times": ["r²SCAN and HSE06 on the channel's crystal in our DFT code (4 atoms): 11 s on 16 vCPUs (Intel Xeon).", "melt, quench and vibrations of the glass with PET-MAD, 6 runs (153 atoms): 3,536 to 4,282 s each on 4 vCPUs (AMD EPYC).", "r²SCAN relaxation of the glass in our DFT code, 6 runs (153 atoms): 124 to 313 s each on 16 vCPUs (AMD EPYC, Intel Xeon).", "levels of the glass in our DFT code, once with HSE06 and twice with dielectric-dependent PBE0, 6 runs (153 atoms): 223 to 587 s each on 16 vCPUs (AMD EPYC).", "melt and quench of the insulator on the channel with PET-MAD, 10 runs (329 atoms): 925 to 2,318 s each on 16 vCPUs (AMD EPYC, Intel Xeon).", "r²SCAN relaxation of the stack in our DFT code, 10 runs (419 atoms): 372 to 817 s each on 16 vCPUs (AMD EPYC)."]}